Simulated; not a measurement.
{"formula": "FeNi4Pt7", "space_group": "P-1", "property": "orbital make-up of the electronic states", "method": {"name": "r²SCAN, with Löwdin's projections of the states", "program": "our DFT code", "known_error": "In our tests on 61 crystals, our DFT code and VASP agreed within 0.05 eV on a centre and 1 point on a share nine times in ten, but another choice of orbitals often changes a share by 10 to 60% of itself, and typically moves a centre by 0.1 eV, or by 0.3 for an early metal's d and 0.7 for a metal's p."}, "notes": ["Our DFT code projects the states on free atoms' orbitals, made orthogonal by Löwdin's method, and our own script averages over energy, so counts and shares are approximate.", "A shell's centre is the mean energy of the middle 80% of its filled states, over all its element's atoms, and its marks are the means around their 10% and 90% points. Its count includes its share of the bonds, so a formally empty shell has one too.", "Energies are from the Fermi level, and states are counted down to −12 eV. A shell may have gaps between its marks, so its centre is a mean and needn't be a level. Weight in a distant band can pull a mark far out, and the centre too.", "Densities of states are of both spins, and are converged to about 5%, except beside narrow peaks and in dips. Those at the Fermi level are averaged over about 0.1 eV, so beside a steep edge they take in its tail.", "The rest of the states lies in shells that aren't named, such as most elements' outer s, or in no orbital, as between the atoms. Most metals' empty p shells aren't projected on, so their neighbours' counts and shares take in part of that weight.", "These states are calculated without spin–orbit coupling, which would split Pt 5d.", "The remaining notes are on the crystal's structure and ground state.", "r²SCAN puts the magnetic metals Cr, Fe and Co too low in energy beside many of their compounds, so one that has been made can seem unstable, most of all where that element is among its competing phases.", "r²SCAN can give a metal moments that are too large, or that the real one lacks, and can choose the wrong order."], "values": {"filled_shells": {"Fe 3d": {"electrons_per_atom": 6.4, "centre_eV": -3.84, "lower_mark_eV": -6.1, "upper_mark_eV": -1.2}, "Ni 3d": {"electrons_per_atom": 8.7, "centre_eV": -2.07, "lower_mark_eV": -4.2, "upper_mark_eV": -0.6}, "Pt 5d": {"electrons_per_atom": 9.0, "centre_eV": -3.71, "lower_mark_eV": -6.2, "upper_mark_eV": -1.0}}, "states_at_the_fermi_level_per_eV_per_atom": 0.82, "mean_states_per_eV_per_atom_in_ranges_from_the_fermi_level": {"−1.5 to 0 eV": 1.37, "−0.3 to 0 eV": 0.91, "0 to 0.3 eV": 0.88, "0 to 1.5 eV": 0.71}, "shares_at_the_fermi_level_percent": {"Ni 3d": 45, "Pt 5d": 40, "Fe 3d": 5, "the rest": 10}, "states_at_the_fermi_level_per_eV_per_atom_of_its_element": {"Fe 3d": 0.49, "Ni 3d": 1.1, "Pt 5d": 0.56}}, "structure": {"cell": {"a": 4.684, "b": 5.358, "c": 7.102, "alpha": 77.45, "beta": 71.28, "gamma": 88.96}, "sites": [["Fe", "1a", 0, 0, 0], ["Ni", "2i", 0.1707, 0.4159, 0.336], ["Ni", "2i", 0.3386, 0.8347, 0.6651], ["Pt", "1c", 0, 0.5, 0], ["Pt", "2i", 0.1618, 0.9175, 0.3404], ["Pt", "2i", 0.3231, 0.3334, 0.665], ["Pt", "2i", 0.4904, 0.7504, 0.9982]], "relaxed_in": "r²SCAN", "starting_structure": "a calculated one from the Alexandria database"}, "ground_state": {"method": "r²SCAN", "program": "our DFT code", "energy_above_hull_meV_per_atom": 59, "magnetic_order": "ferromagnetic"}, "notes_on_the_results": {"notes": ["Within 1.5 eV of the Fermi level the density of states, per eV and atom and averaged over about 0.1 eV, is highest (2.03) at the lower end of that range. Within 1.5 eV of the Fermi level it is lowest (0.37) at the upper end of that range."]}, "run_times": {"this_property": ["Our DFT code, r²SCAN single point with density of states (12 atoms, 336 k-points, 1,950-point k-mesh for the density of states, spin-polarised): 6.7 min on 16 vCPUs (AMD EPYC)."]}}